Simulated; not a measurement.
{"formula": "Ca5Sn4", "space_group": "Pnma", "property": "band gap", "method": {"name": "HSE06, without phonons or spin–orbit coupling", "program": "dft", "known_error": "In our tests HSE06 closed several narrow gaps, of up to 0.3 eV, and an optical one of 0.75 eV. A zero can also be false where the real crystal has a lower symmetry."}, "caution": "The crystal's structure or ground state is in some doubt; see the notes after the results.", "structure": {"cell": {"a": 8.063, "b": 16.377, "c": 8.449}, "sites": [["Ca", "4c", 0.1516, 0.25, 0.0033], ["Ca", "8d", 0.0149, 0.5984, 0.6808], ["Ca", "8d", 0.1753, 0.6239, 0.1734], ["Sn", "4c", 0.0266, 0.25, 0.6084], ["Sn", "4c", 0.2719, 0.25, 0.3641], ["Sn", "8d", 0.1604, 0.0399, 0.9745]], "relaxed_in": "r²SCAN", "starting_structure": "a guess, made by putting other elements into another crystal's structure, and relaxing or resizing it with learned potentials"}, "values": {"band_gap_eV": 0.0}, "ground_state": {"method": "r²SCAN", "program": "dft", "energy_above_hull_meV_per_atom": 29, "band_gap_eV": 0.0, "band_gap_with_spin_orbit_eV": 0.0, "magnetic_order": "ferromagnetic", "kind_of_order_is_decided_in_this_method": false}, "notes_on_the_results": {"notes": ["Neither spin has a gap at the Fermi level in HSE06.", "Most of the net moment is lost in this run of HSE06.", "The remaining notes are on the crystal's structure and ground state.", "The magnetic order is undecided, since a rougher run with opposed spins, which are slight within the atomic spheres, ended near or below parallel spins and wasn't followed up. DFT often gives a metal weak moments that the real one lacks, so this one's may not be real."]}, "run_times": {"this_property": ["HSE06 single point with band energies, 2 runs (36 atoms, 4 k-points, bands at 11 k-points, spin-polarised): 2.5 to 2.6 min each on 32 vCPUs (Intel Xeon)."]}}